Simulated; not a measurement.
{"formula": "Ba4SeS3", "space_group": "Cmmm", "property": "point defect", "of": {"defect": "interstitial H"}, "method": {"name": "DD-RSH-CAM supercell at one k-point, with the atoms held where r²SCAN+rVV10 left them after a search in PBEsol, and corrected for its size", "program": "VASP 6.6.1, with our DFT code for the band gap and the permittivities, and pydefect 0.10.1 for the correction", "known_error": "Hydrogen's levels were 0.13 eV from measured ones on average in eight semiconductors."}, "notes": ["Charges from +1 to −1 were calculated, in a supercell of 48 atoms whose images lie 12.1 Å apart. There, at one mean-value k-point, away from Γ, VASP relaxed 13 defect structures with PBEsol, and then, with r²SCAN+rVV10, the best at each charge that the defect held. A relaxation stops, often at its first step in the second functional, once it is predicted to gain under 4 meV more in the first or 8 meV in the second, and that gain is counted. One that runs out of steps may have up to 50 meV left. The size correction (after Kumagai and Oba) uses a static permittivity of 12.7.", "VASP then ran DD-RSH-CAM on four of the defect's structures and on the perfect cell, with the atoms held. Those are the states that were stable in r²SCAN or might become so, and the hybrid hasn't tested any other charge. The valence-band top is the perfect cell's highest level, moved by r²SCAN's step from its k-point to the true top, and the gap of 3.7 eV is DD-RSH-CAM's by our DFT code. DD-RSH-CAM's share of exact exchange falls from 100% at short range to 22% at long range, which is the inverse of the crystal's electronic permittivity, and is half way between at 0.4 Å.", "Only its likeliest places were calculated, so a lower one may have been missed. Only the nearest neighbours are listed, so longer bonds may be left out.", "The remaining notes are on the crystal's structure and ground state.", "The gap in r²SCAN+rVV10 is typically 20 to 30% too narrow, by our tests."], "structure": {"cell": {"a": 9.118, "b": 12.894, "c": 4.558}, "sites": [["Ba", "4g", 0.2446, 0, 0], ["Ba", "4j", 0, 0.2473, 0.5], ["Se", "2c", 0.5, 0, 0.5], ["S", "2d", 0, 0, 0.5], ["S", "4e", 0.25, 0.25, 0]], "relaxed_in": "r²SCAN+rVV10", "starting_structure": "a calculated one from the Alexandria database"}, "values": {"host_band_gap_eV": 3.71, "stable_charges": [1, -1], "transition_levels": [{"charges": "+1/-1", "above_valence_band_eV": 2.57, "below_conduction_band_eV": 1.14}]}, "ground_state": {"method": "r²SCAN+rVV10", "program": "our DFT code", "energy_above_hull_meV_per_atom": 5, "magnetic_order": "none"}, "notes_on_the_results": {"notes": ["As the Fermi level rises through the gap, the defect's charge goes from +1 to −1. (+1/−1) lies 2.57 eV above the valence-band top and 1.14 eV below the conduction-band bottom. It takes more than one electron at once (negative U), and there the charge 0 lies 0.84 eV higher.", "Counting from the valence-band top, the study from r²SCAN+rVV10's energies, in HSE06's gap of 3.0 eV, has (+1/−1) at 1.93 eV. That puts (+1/−1) 1.06 eV below HSE06's conduction-band bottom.", "At a charge of +1, it has 1 S at 1.36 Å. At a charge of −1, it has 4 Ba at 2.57 Å and 4 S at 3.01 Å."]}, "run_times": {"this_property": ["Our DFT code, r²SCAN DFPT permittivity and Born charges with their ground state (8 atoms, 54 k-points, further k-points of its own for the field's response): 15 s on 16 vCPUs (AMD EPYC).", "Our DFT code, RPA@r²SCAN dielectric matrix at one q-point with its ground state (8 atoms, 2 k-points, 1,118 empty bands, 150 eV screening cutoff): 30 s on 16 vCPUs (Intel Xeon).", "Our DFT code, DD-RSH-CAM single point (8 atoms, 45 k-points): 60 s on 16 vCPUs (Intel Xeon).", "Our DFT code, DD-RSH-CAM's screened stand-in single point with band energies (8 atoms, 45 k-points, bands at 3 k-points): 95 s on 16 vCPUs (Intel Xeon).", "Our DFT code, r²SCAN single point, 2 runs (8 atoms): 7 s (32 k-points) and 11 s (128 k-points) on 4 vCPUs (AMD EPYC).", "Our DFT code, r²SCAN single point with band energies, 2 runs (8 atoms, 32 k-points): 9 s (bands at 15 k-points) and 15 s (bands at 63 k-points) on 4 vCPUs (AMD EPYC).", "Our DFT code, HSE06 single point with band energies (8 atoms, 45 k-points, bands at 3 k-points): 53 s on 16 vCPUs (Intel Xeon).", "Our DFT code, r²SCAN single point with band energies (8 atoms, 105 k-points, bands at 4 k-points): 14 s on 4 vCPUs (Intel Xeon).", "Our DFT code, r²SCAN DFPT Γ-point phonons, permittivity and Born charges with their ground state (8 atoms, 54 k-points, further k-points of its own for the field's response): 37 s on 16 vCPUs (Intel Xeon).", "pydefect, finite-size charge corrections, 21 runs: 2 to 4 s each on 4 vCPUs, summing to 46 s.", "Its runs, timed or not, include those on the perfect crystal, and the semilocal search for the defect's structures."]}}